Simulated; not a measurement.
{"formula": "GaTeSe2", "space_group": "P1", "property": "band gap under pressure", "method": {"name": "r²SCAN+rVV10, from cells of slightly less and more volume with the shape and atoms relaxed, at 0 K", "program": "dft", "known_error": "In our tests of r²SCAN on nine mostly stiff crystals without moments, the gap's dE/d ln V was on average 1.0 eV from the measured one and its dE/dP 7 meV per GPa, though a soft crystal's error per GPa can be many times that."}, "notes": ["The slopes leave out spin–orbit coupling, which can change them.", "The remaining notes are on the crystal's structure and ground state.", "Without spin–orbit coupling, a narrow gap in r²SCAN+rVV10 of a compound of Sb, Te, Hg or Tl can be too wide as well as too narrow."], "structure": {"cell": {"a": 6.495, "b": 6.605, "c": 6.976, "alpha": 67.19, "beta": 74.58, "gamma": 60.29}, "sites": [["Ga", "1a", 0, 0, 0], ["Ga", "1a", 0.359, 0.3657, -0.006], ["Te", "1a", 0.1761, 0.3627, 0.5612], ["Te", "1a", 0.363, 0.6679, 0.5869], ["Se", "1a", -0.0013, 0.6012, 0.1752], ["Se", "1a", 0.3794, 0.0084, 0.9531], ["Se", "1a", 0.6854, 0.3007, 0.1341], ["Se", "1a", 0.9652, 0.032, 0.641]], "relaxed_in": "r²SCAN+rVV10", "starting_structure": "a calculated one from the Alexandria database"}, "values": {"gap_slope_with_pressure_meV_per_GPa": -195, "gap_slope_with_log_volume_eV": 3.43, "least_direct_gap_slope_with_log_volume_eV": 3.15, "hydrostatic_bulk_modulus_GPa": 17.6}, "ground_state": {"method": "r²SCAN+rVV10", "program": "dft", "energy_above_hull_meV_per_atom": 99, "band_gap_eV": 0.88, "band_gap_with_spin_orbit_eV": 0.88, "magnetic_order": "none"}, "notes_on_the_results": {"notes": ["With 2% less and more volume (steps of 0.02 in ln V), and the shape and atoms relaxed, the pressure changes by +0.38 and −0.33 GPa, which is a bulk modulus of 17.6 GPa. Each 1% of volume changes a by 0.34%, b by 0.23% and c by 0.33%, and the angles too.", "The r²SCAN+rVV10 gap changes by −68 meV when squeezed and by +69 meV when stretched, so dE/d ln V is 3.43 eV and dE/dP is −194.6 meV per GPa.", "The least direct gap changes by −63 meV when squeezed and by +63 meV when stretched, so its dE/d ln V is 3.15 eV and its dE/dP is −178.6 meV per GPa."]}, "run_times": {"this_property": ["r²SCAN+rVV10 relaxation in a fixed cell, 11 runs (8 atoms, 180 k-points): from 49 s (4 steps) to 2.1 min (8 steps) on 16 vCPUs (Intel Xeon), summing to 18 min.", "r²SCAN+rVV10 single point with band energies, 3 runs (8 atoms): from 17 s (48 k-points, bands at 71 k-points) to 27 s (120 k-points, bands at 99 k-points) on 16 vCPUs (Intel Xeon), summing to 62 s.", "Together these used 5.1 vCPU-hours."]}}